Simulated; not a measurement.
{"material": "Au on AlGaN₂(0001)", "family": "contacts to nitride semiconductors", "design": {"semiconductor": "AlGaN2", "face": "(0001)", "contact": "Au"}, "name": "Au on AlGaN₂(0001)", "semiconductor": "AlGaN2", "semiconductor_face": "(0001)", "contact": "Au", "contact_structure": "fcc", "contact_space_group": "Fm-3m", "spin": "none, so any magnetic order is left out", "terminating_element": null, "segregated_element": null, "method": "Periodic cells of alternating semiconductor and contact, each with two interfaces and its own orientation of the contact, which takes the strain. The learned potential PET-MAD chose each cell's endings and arrangement. Our DFT code then relaxed all but the semiconductor's middle in r²SCAN (PAW, 480 eV). A barrier joins r²SCAN's Fermi level to the bulk's HSE06 band edges through the electrostatic potential in that middle, with spin–orbit coupling in the valence edge. It is the named face's, and the interface energy is the mean of that face's and the opposite one's. The interface energy is against the bulk semiconductor and the strained contact, whose strain energy is the learned potential's, at the chemical potentials given, which are in the middle of any range that is left free, and against the pure element for any added atoms. That with no reservoir has each cell at the potentials that favour it least, of those that the two crystals allow with the difference between the two mixed elements held as given. A relaxation has settled once its forces are under 0.12 eV/Å and the next step promises under 0.03 eV, or once they are under 0.35 eV/Å and two steps have gained under 0.03 eV.", "check_against_measurements": {"summary": "This method failed its comparison with measurements on such contacts. Against published electron barriers of 13 contacts on GaN and AlN, it was 1.16 eV off (root mean square), though studies of n-type and p-type layers differ by more than that among themselves. Within one study, the difference between two contacts was 1.00 eV off, which is worse than the 0.42 eV of predicting none. AlGaN₂, BN, most compounds and interface energies are unchecked. That comparison came before the search was made to favour stoichiometric faces, and a rerun of most of its cases was still worse than predicting none. The calculated gaps of GaN and AlN are 3.15 and 5.61 eV, against a measured 3.43 (Liu et al., MRS Proceedings) and 6.02 (Physical Review B 82, 075208, 2010). So these values are this method's, and aren't known to be a real contact's.", "properties": {}}, "notes": ["across this face the ordered alloy is a stack of pure planes, and each face is tried with only three of its four endings, so which parent compound's layer the contact meets, and a surplus of up to a plane, needn't be a preference", "on this polar face the barrier is rough, as the potential's slope in the semiconductor's middle is followed in a straight line to the face", "every interface is clean and at 0 K; the search lets the outer 3 to 4 Å of each crystal mix, which for a reactive metal can take up most or all of the contact, as that may be only 11 Å thick", "the search is short and can miss the lowest arrangement, and the barriers have no image lowering or band bending", "the k-mesh is shifted to leave out the zone's centre, so states at a band's very edge aren't sampled; a negative barrier means that the Fermi level lies in the band, and its size is rough", "VASP supplied the band edges' small steps from the k-mesh to the true extrema, and the spin–orbit shift", "the two mixed elements' chemical potentials differ as the energies of formation of AlN and GaN do, or as nearly as the contact allows", "in choosing the cells, any more or less N than a stoichiometric face has was priced at whichever end of the semiconductor's range of chemical potentials favours it least", "AlGaN₂ is an ordered crystal, which stands for the alloy with equal parts", "the search could add or remove outer atoms, so the element that meets the contact needn't be the one that usually ends this face"], "electron_barrier_eV": 1.55, "hole_barrier_eV": 2.63, "hse06_band_gap_eV": 4.18, "interface_energy_J_per_m2": 1.27, "interface_energy_with_no_reservoir_J_per_m2": 1.37, "values_are": "means over the cells", "cells_without_a_result": 0, "barrier_standard_error_eV": 0.14, "barrier_standard_error_is": "from the 0.27 eV by which such a contact's cells usually scatter", "chemical_potentials_against_the_elements_eV": {"Al": -2.6, "Ga": -0.65, "N": -0.65, "Au": 0.0}, "cells": [{"contact_face": "(311)", "contact_strains_percent": [-2.4, -6.6], "area_angstrom2": 51.4, "formula": "Al24Au40Ga26N48", "electron_barrier_eV": 1.65, "hole_barrier_eV": 2.53, "interface_energy_J_per_m2": 1.3, "rough_electron_barrier_at_the_opposite_face_eV": 2.71, "k_mesh": [4, 4, 1], "largest_force_eV_per_angstrom": 0.062, "relaxation_settled": true, "thickest_mixed_layer_angstrom": 0.0, "contact_atoms": 40, "contact_atoms_over_3.6_angstrom_from_the_semiconductors": 24, "structure_from_the_learned_potential": {"lattice_angstrom": [[-6.291, 0.0, 0.0], [1.573, -8.172, 0.0], [3.227, -1.688, 35.829]], "species": ["Au", "Au", "Au", "Au", "Au", "Au", "Au", "Au", "Au", "Au", "Au", "Au", "Au", "Ga", "Ga", "N", "N", "N", "N", "N", "N", "Al", "Al", "Al", "Al", "Al", "Al", "N", "N", "N", "N", "N", "N", "Ga", "Ga", "Ga", "Ga", "Ga", "Ga", "N", "N", "N", "N", "N", "N", "Al", "Al", "Al", "Al", "Al", "Al", "N", "N", "N", "N", "N", "N", "Ga", "Ga", "Ga", "Ga", "Ga", "Ga", "N", "N", "N", "N", "N", "N", "Al", "Al", "Al", "Al", "Al", "Al", "N", "N", "N", "N", "N", "N", "Ga", "Ga", "Ga", "Ga", "Ga", "Ga", "N", "N", "N", "N", "N", "N", "Al", "Al", "Al", "Al", "Al", "Al", "N", "N", "N", "N", "N", "N", "Ga", "Ga", "Ga", "Ga", "Ga", "Ga", "Au", "Au", "Au", "Au", "Au", "Au", "Au", "Au", "Au", "Au", "Au", "Au", "Au", "Au", "Au", "Au", "Au", "Au", "Au", "Au", "Au", "Au", "Au", "Au", "Au", "Au", "Au"], "cartesian_positions_angstrom": [[-4.828, -6.237, -13.656], [-2.533, -2.116, -13.911], [-0.594, -4.163, -13.452], [-2.924, -8.324, -13.694], [-0.948, -6.852, -12.485], [-4.852, -2.648, -12.31], [-0.297, -0.316, -11.908], [-3.014, -5.017, -12.008], [-1.906, -2.533, -11.292], [0.271, -3.632, -10.028], [-4.61, -6.341, -10.07], [-4.549, -1.092, -10.021], [-1.52, -6.481, -9.953], [-1.77, -0.508, -9.798], [-3.483, -3.784, -9.786], [-3.166, -3.648, -7.899], [-1.578, -0.877, -7.916], [-4.716, -6.356, -7.85], [-4.696, -0.912, -7.826], [-0.005, -3.64, -7.843], [-1.575, -6.361, -7.797], [0.002, -5.452, -7.336], [-1.573, -2.722, -7.375], [-3.147, -5.47, -7.306], [-4.697, -8.164, -7.34], [-4.739, -2.72, -7.298], [-1.584, -8.162, -7.277], [-3.147, -5.442, -5.413], [-4.718, -2.725, -5.413], [0.001, -5.446, -5.423], [-1.582, -2.718, -5.464], [-1.569, -8.176, -5.398], [-0.002, -0.003, -5.435], [-4.722, -6.355, -4.763], [-0.008, -3.632, -4.771], [-1.569, -6.351, -4.759], [-3.144, -3.628, -4.76], [-4.722, -0.907, -4.756], [-1.568, -0.912, -4.76], [-4.718, -6.356, -2.798], [0.0, -3.632, -2.798], [-1.573, -6.356, -2.798], [-3.145, -3.632, -2.798], [-4.718, -0.908, -2.798], [-1.573, -0.908, -2.798], [-3.145, -5.448, -2.226], [-4.718, -2.724, -2.226], [0.0, -5.448, -2.226], [-1.573, -2.724, -2.226], [-1.573, -8.172, -2.226], [0.0, 0.0, -2.226], [-3.145, -5.448, -0.334], [-4.718, -2.724, -0.334], [0.0, -5.448, -0.334], [-1.573, -2.724, -0.334], [-1.573, -8.172, -0.334], [0.0, 0.0, -0.334], [-4.718, -6.356, 0.334], [0.0, -3.632, 0.334], [-1.573, -6.356, 0.334], [-3.145, -3.632, 0.334], [-4.718, -0.908, 0.334], [-1.573, -0.908, 0.334], [-4.718, -6.356, 2.3], [0.0, -3.632, 2.3], [-1.573, -6.356, 2.3], [-3.145, -3.632, 2.3], [-4.718, -0.908, 2.3], [-1.573, -0.908, 2.3], [-3.145, -5.448, 2.872], [-4.718, -2.724, 2.872], [0.0, -5.448, 2.872], [-1.573, -2.724, 2.872], [-1.573, -8.172, 2.872], [0.0, 0.0, 2.872], [-3.147, -5.447, 4.772], [-4.718, -2.722, 4.771], [-0.001, -5.448, 4.772], [-1.574, -2.723, 4.773], [-1.574, -8.172, 4.773], [-0.0, 0.001, 4.771], [-4.718, -6.356, 5.425], [0.001, -3.631, 5.423], [-1.574, -6.355, 5.425], [-3.147, -3.632, 5.424], [-4.72, -0.907, 5.426], [-1.572, -0.906, 5.425], [0.004, -3.632, 7.397], [-3.147, -3.634, 7.4], [-1.569, -0.905, 7.401], [-1.573, -6.355, 7.4], [-4.716, -6.357, 7.401], [-4.72, -0.909, 7.402], [-3.146, -0.0, 7.95], [-1.571, -2.725, 7.942], [-3.146, -5.448, 7.956], [-4.716, -2.723, 7.957], [0.002, -5.448, 7.95], [-4.715, -8.17, 7.962], [-1.569, -2.726, 9.84], [-3.146, -0.004, 9.855], [-3.15, -5.451, 9.87], [0.003, -5.446, 9.856], [-4.716, -2.722, 9.873], [-4.714, -8.166, 9.881], [-1.575, -0.916, 10.506], [-1.566, -6.355, 10.52], [-0.006, -3.633, 10.513], [-3.129, -3.625, 10.535], [-4.706, -0.902, 10.55], [-4.724, -6.348, 10.543], [-2.308, -4.615, 12.888], [-3.657, -2.277, 12.893], [-0.955, -6.967, 12.945], [-1.192, -1.158, 12.997], [-3.417, -8.149, 13.036], [0.162, -3.512, 13.034], [-4.765, -5.84, 13.075], [-5.784, -1.773, 15.265], [-3.908, -3.91, 15.21], [0.124, -7.882, 15.4], [-1.896, -5.898, 15.38], [-2.392, -8.35, 16.637], [-2.027, -2.243, 16.541], [-4.358, -6.266, 16.687], [-0.042, -4.234, 16.595], [-4.462, -2.604, 17.977], [-2.496, -4.63, 18.006], [-6.45, -0.575, 17.987], [-0.547, -6.681, 18.057], [-4.969, -5.051, 19.377], [-3.025, -7.085, 19.401], [-0.645, -3.02, 19.367], [-2.582, -0.961, 19.4], [0.845, -7.458, 20.847], [-5.052, -1.345, 20.697], [-1.21, -5.507, 20.807], [-3.1, -3.438, 20.776]]}, "structure_relaxed_in_r2scan": {"lattice_angstrom": [[-6.291, 0.0, 0.0], [1.573, -8.172, 0.0], [3.231, -1.69, 35.83]], "species": ["Au", "Au", "Au", "Au", "Au", "Au", "Au", "Au", "Au", "Au", "Au", "Au", "Au", "Ga", "Ga", "N", "N", "N", "N", "N", "N", "Al", "Al", "Al", "Al", "Al", "Al", "N", "N", "N", "N", "N", "N", "Ga", "Ga", "Ga", "Ga", "Ga", "Ga", "N", "N", "N", "N", "N", "N", "Al", "Al", "Al", "Al", "Al", "Al", "N", "N", "N", "N", "N", "N", "Ga", "Ga", "Ga", "Ga", "Ga", "Ga", "N", "N", "N", "N", "N", "N", "Al", "Al", "Al", "Al", "Al", "Al", "N", "N", "N", "N", "N", "N", "Ga", "Ga", "Ga", "Ga", "Ga", "Ga", "N", "N", "N", "N", "N", "N", "Al", "Al", "Al", "Al", "Al", "Al", "N", "N", "N", "N", "N", "N", "Ga", "Ga", "Ga", "Ga", "Ga", "Ga", "Au", "Au", "Au", "Au", "Au", "Au", "Au", "Au", "Au", "Au", "Au", "Au", "Au", "Au", "Au", "Au", "Au", "Au", "Au", "Au", "Au", "Au", "Au", "Au", "Au", "Au", "Au"], "cartesian_positions_angstrom": [[-4.879, -6.216, -13.655], [-2.578, -2.109, -13.978], [-0.637, -4.154, -13.373], [-2.99, -8.314, -13.754], [-0.972, -6.933, -12.479], [-4.837, -2.64, -12.305], [-0.255, -0.271, -11.823], [-3.018, -5.071, -11.995], [-1.966, -2.502, -11.338], [0.228, -3.608, -10.037], [-4.584, -6.29, -10.042], [-4.476, -1.109, -10.013], [-1.528, -6.465, -9.948], [-1.764, -0.504, -9.788], [-3.474, -3.839, -9.779], [-3.162, -3.651, -7.9], [-1.574, -0.878, -7.914], [-4.716, -6.356, -7.836], [-4.692, -0.913, -7.829], [0.0, -3.636, -7.852], [-1.571, -6.357, -7.791], [0.004, -5.448, -7.333], [-1.568, -2.724, -7.377], [-3.146, -5.472, -7.296], [-4.691, -8.164, -7.338], [-4.737, -2.717, -7.305], [-1.584, -8.158, -7.276], [-3.144, -5.444, -5.405], [-4.717, -2.726, -5.413], [0.004, -5.445, -5.418], [-1.579, -2.719, -5.461], [-1.567, -8.174, -5.393], [0.002, -0.004, -5.43], [-4.72, -6.356, -4.764], [-0.006, -3.632, -4.772], [-1.565, -6.35, -4.759], [-3.142, -3.628, -4.762], [-4.718, -0.909, -4.759], [-1.566, -0.913, -4.762], [-4.718, -6.356, -2.798], [0.0, -3.632, -2.798], [-1.573, -6.356, -2.798], [-3.145, -3.632, -2.798], [-4.718, -0.908, -2.798], [-1.573, -0.908, -2.798], [-3.145, -5.448, -2.226], [-4.718, -2.724, -2.226], [0.0, -5.448, -2.226], [-1.573, -2.724, -2.226], [-1.573, -8.172, -2.226], [0.0, 0.0, -2.226], [-3.145, -5.448, -0.334], [-4.718, -2.724, -0.334], [0.0, -5.448, -0.334], [-1.573, -2.724, -0.334], [-1.573, -8.172, -0.334], [0.0, 0.0, -0.334], [-4.718, -6.356, 0.334], [0.0, -3.632, 0.334], [-1.573, -6.356, 0.334], [-3.145, -3.632, 0.334], [-4.718, -0.908, 0.334], [-1.573, -0.908, 0.334], [-4.718, -6.356, 2.3], [0.0, -3.632, 2.3], [-1.573, -6.356, 2.3], [-3.145, -3.632, 2.3], [-4.718, -0.908, 2.3], [-1.573, -0.908, 2.3], [-3.145, -5.448, 2.872], [-4.718, -2.724, 2.872], [0.0, -5.448, 2.872], [-1.573, -2.724, 2.872], [-1.573, -8.172, 2.872], [0.0, 0.0, 2.872], [-3.146, -5.45, 4.771], [-4.718, -2.725, 4.77], [0.0, -5.45, 4.771], [-1.572, -2.725, 4.773], [-1.573, -8.174, 4.772], [0.001, -0.002, 4.771], [-4.718, -6.36, 5.427], [0.002, -3.634, 5.426], [-1.573, -6.357, 5.427], [-3.147, -3.634, 5.426], [-4.718, -0.91, 5.429], [-1.572, -0.908, 5.429], [0.004, -3.639, 7.396], [-3.148, -3.639, 7.394], [-1.571, -0.911, 7.4], [-1.573, -6.36, 7.396], [-4.718, -6.366, 7.395], [-4.718, -0.914, 7.4], [-3.147, -0.004, 7.964], [-1.573, -2.732, 7.951], [-3.148, -5.454, 7.963], [-4.715, -2.729, 7.967], [0.003, -5.456, 7.961], [-4.715, -8.177, 7.973], [-1.574, -2.737, 9.843], [-3.148, -0.007, 9.865], [-3.156, -5.462, 9.863], [0.004, -5.458, 9.861], [-4.718, -2.733, 9.877], [-4.714, -8.18, 9.884], [-1.58, -0.925, 10.521], [-1.577, -6.351, 10.55], [-0.01, -3.645, 10.518], [-3.132, -3.642, 10.571], [-4.705, -0.917, 10.579], [-4.722, -6.366, 10.567], [-2.287, -4.615, 12.866], [-3.635, -2.279, 12.854], [-0.941, -6.956, 12.938], [-1.176, -1.157, 13.0], [-3.405, -8.157, 13.008], [0.182, -3.507, 13.038], [-4.746, -5.848, 13.069], [-5.773, -1.726, 15.258], [-3.912, -3.901, 15.173], [0.135, -7.858, 15.387], [-1.885, -5.868, 15.377], [-2.381, -8.334, 16.609], [-2.034, -2.241, 16.448], [-4.35, -6.253, 16.657], [-0.028, -4.21, 16.546], [-4.444, -2.584, 17.955], [-2.485, -4.608, 17.976], [-6.46, -0.58, 17.966], [-0.548, -6.67, 18.025], [-4.986, -5.06, 19.351], [-3.047, -7.085, 19.359], [-0.65, -3.014, 19.35], [-2.566, -0.933, 19.412], [0.84, -7.418, 20.88], [-5.067, -1.323, 20.685], [-1.276, -5.512, 20.806], [-3.138, -3.435, 20.724]]}}, {"contact_face": "(111)", "contact_strains_percent": [-4.9, -4.9], "area_angstrom2": 60.0, "formula": "Al28Au52Ga35N63", "electron_barrier_eV": 1.47, "hole_barrier_eV": 2.72, "interface_energy_J_per_m2": 1.28, "rough_electron_barrier_at_the_opposite_face_eV": 3.53, "k_mesh": [4, 4, 1], "largest_force_eV_per_angstrom": 0.07, "relaxation_settled": true, "thickest_mixed_layer_angstrom": 0.0, "contact_atoms": 52, "contact_atoms_over_3.6_angstrom_from_the_semiconductors": 36, "structure_from_the_learned_potential": {"lattice_angstrom": [[-1.573, 8.172, 0.0], [-6.291, -5.448, 0.0], [-3.667, 1.308, 38.589]], "species": ["Au", "Au", "Au", "Au", "Au", "Au", "Au", "Au", "Au", "Au", "Au", "Au", "Au", "Au", "Au", "Au", "N", "N", "N", "N", "N", "N", "N", "Ga", "Ga", "Ga", "Ga", "Ga", "Ga", "Ga", "N", "N", "N", "N", "N", "N", "N", "Al", "Al", "Al", "Al", "Al", "Al", "Al", "N", "N", "N", "N", "N", "N", "N", "Ga", "Ga", "Ga", "Ga", "Ga", "Ga", "Ga", "N", "N", "N", "N", "N", "N", "N", "Al", "Al", "Al", "Al", "Al", "Al", "Al", "N", "N", "N", "N", "N", "N", "N", "Ga", "Ga", "Ga", "Ga", "Ga", "Ga", "Ga", "N", "N", "N", "N", "N", "N", "N", "Al", "Al", "Al", "Al", "Al", "Al", "Al", "N", "N", "N", "N", "N", "N", "N", "Ga", "Ga", "Ga", "Ga", "Ga", "Ga", "Ga", "N", "N", "N", "N", "N", "N", "N", "Al", "Al", "Al", "Al", "Al", "Al", "Al", "N", "N", "N", "N", "N", "N", "N", "Ga", "Ga", "Ga", "Ga", "Ga", "Ga", "Ga", "Au", "Au", "Au", "Au", "Au", "Au", "Au", "Au", "Au", "Au", "Au", "Au", "Au", "Au", "Au", "Au", "Au", "Au", "Au", "Au", "Au", "Au", "Au", "Au", "Au", "Au", "Au", "Au", "Au", "Au", "Au", "Au", "Au", "Au", "Au", "Au"], "cartesian_positions_angstrom": [[-2.602, -0.916, -15.183], [-5.23, 0.014, -15.186], [-4.724, -2.72, -15.206], [-3.675, 4.519, -15.184], [-1.059, 3.662, -15.188], [-5.795, 2.711, -15.183], [-0.55, 0.924, -15.175], [-3.153, 1.817, -14.686], [-1.578, 6.357, -14.684], [-1.434, 2.903, -12.61], [-3.064, -0.212, -12.607], [-4.946, 2.755, -12.608], [-6.063, -0.015, -12.6], [-0.105, 0.202, -12.596], [-3.274, 5.257, -12.599], [-4.722, -2.726, -12.549], [-1.564, 2.728, -10.478], [-3.144, -0.014, -10.476], [-4.729, 2.725, -10.477], [-6.281, -0.001, -10.468], [-3.15, 5.436, -10.468], [-0.007, 0.005, -10.466], [-4.718, -2.727, -10.428], [-3.145, 1.814, -9.915], [-1.568, 4.543, -9.875], [-1.571, -0.918, -9.874], [-6.298, 1.815, -9.874], [-4.714, -0.905, -9.846], [-4.715, 4.531, -9.846], [-6.297, -3.634, -9.846], [-3.146, 1.815, -7.91], [-1.572, 4.541, -7.888], [-1.572, -0.912, -7.888], [-6.294, 1.814, -7.888], [-4.718, 4.537, -7.873], [-6.293, -3.633, -7.873], [-4.717, -0.908, -7.873], [-3.142, 0.003, -7.33], [-1.579, 2.724, -7.33], [-4.716, 2.717, -7.33], [-3.144, 5.447, -7.323], [-0.001, -0.003, -7.323], [-6.292, 0.0, -7.323], [-4.718, -2.725, -7.317], [-4.719, -2.724, -5.417], [-6.292, -0.0, -5.42], [-3.145, 0.002, -5.425], [-4.718, 2.721, -5.425], [-0.001, -0.001, -5.42], [-1.576, 2.724, -5.425], [-3.146, 5.448, -5.42], [-6.294, -3.632, -4.766], [-1.574, 4.54, -4.766], [-4.718, -0.906, -4.766], [-6.291, 1.816, -4.766], [-1.574, -0.908, -4.766], [-3.146, 1.816, -4.765], [-4.718, 4.538, -4.766], [-6.291, -3.632, -2.798], [-1.573, 4.54, -2.798], [-4.718, -0.908, -2.798], [-6.291, 1.816, -2.798], [-1.573, -0.908, -2.798], [-3.145, 1.816, -2.798], [-4.718, 4.54, -2.798], [-4.718, -2.724, -2.226], [-6.291, 0.0, -2.226], [-3.145, 0.0, -2.226], [-4.718, 2.724, -2.226], [0.0, 0.0, -2.226], [-1.573, 2.724, -2.226], [-3.145, 5.448, -2.226], [-4.718, -2.724, -0.334], [-6.291, 0.0, -0.334], [-3.145, 0.0, -0.334], [-4.718, 2.724, -0.334], [0.0, 0.0, -0.334], [-1.573, 2.724, -0.334], [-3.145, 5.448, -0.334], [-6.291, -3.632, 0.334], [-1.573, 4.54, 0.334], [-4.718, -0.908, 0.334], [-6.291, 1.816, 0.334], [-1.573, -0.908, 0.334], [-3.145, 1.816, 0.334], [-4.718, 4.54, 0.334], [-6.291, -3.632, 2.3], [-1.573, 4.54, 2.3], [-4.718, -0.908, 2.3], [-6.291, 1.816, 2.3], [-1.573, -0.908, 2.3], [-3.145, 1.816, 2.3], [-4.718, 4.54, 2.3], [-4.718, -2.724, 2.872], [-6.291, 0.0, 2.872], [-3.145, 0.0, 2.872], [-4.718, 2.724, 2.872], [0.0, 0.0, 2.872], [-1.573, 2.724, 2.872], [-3.145, 5.448, 2.872], [-4.72, -2.723, 4.772], [-6.292, 0.001, 4.774], [-3.146, 0.001, 4.773], [-4.719, 2.724, 4.773], [-0.001, 0.001, 4.772], [-1.574, 2.724, 4.772], [-3.146, 5.449, 4.772], [-6.292, -3.631, 5.424], [-1.574, 4.54, 5.423], [-4.719, -0.907, 5.423], [-6.292, 1.818, 5.423], [-1.573, -0.906, 5.423], [-3.146, 1.817, 5.423], [-4.719, 4.542, 5.422], [-1.571, -0.906, 7.399], [-4.719, 4.542, 7.398], [-6.292, -3.631, 7.402], [-1.574, 4.538, 7.4], [-4.718, -0.908, 7.401], [-3.144, 1.817, 7.402], [-6.292, 1.818, 7.403], [-6.292, 0.0, 7.944], [-4.716, 2.728, 7.946], [-3.144, -0.0, 7.948], [-3.146, 5.45, 7.948], [-4.719, -2.726, 7.951], [-0.003, 0.004, 7.954], [-1.571, 2.724, 7.955], [-6.296, 0.0, 9.853], [-3.149, 5.451, 9.853], [-4.715, 2.73, 9.855], [-3.145, -0.003, 9.858], [-4.721, -2.726, 9.862], [-0.003, 0.006, 9.869], [-1.573, 2.723, 9.87], [-6.286, 1.818, 10.5], [-4.723, -0.907, 10.506], [-3.15, 1.813, 10.52], [-1.579, 4.548, 10.524], [-4.717, 4.544, 10.537], [-1.577, -0.911, 10.541], [-6.29, -3.629, 10.565], [-2.693, -1.7, 12.927], [-4.804, -3.553, 12.949], [-3.764, 3.752, 12.949], [-1.648, 5.529, 12.98], [-0.639, 0.103, 12.979], [-1.096, 2.84, 12.98], [-3.23, 1.068, 13.023], [-5.278, -0.806, 13.029], [-5.881, 1.905, 13.035], [-4.774, 4.955, 15.607], [-2.667, 6.76, 15.624], [-2.152, 4.034, 15.603], [-3.714, -0.494, 15.641], [-6.868, 3.135, 15.646], [-6.34, 0.405, 15.651], [-4.252, 2.228, 15.65], [-5.815, -2.314, 15.649], [-1.622, 1.314, 15.658], [-5.276, 3.438, 18.254], [-7.37, 1.622, 18.259], [-4.748, 0.711, 18.283], [-3.179, 5.253, 18.214], [-6.847, -1.102, 18.233], [-4.225, -2.008, 18.261], [-2.654, 2.528, 18.232], [-6.321, -3.829, 18.255], [-2.132, -0.198, 18.267], [-5.786, 1.93, 20.883], [-1.591, 5.556, 20.806], [-5.254, -0.796, 20.885], [-3.69, 3.734, 20.805], [-1.063, 2.827, 20.808], [-4.742, -3.532, 20.866], [-3.159, 1.004, 20.889], [-0.535, 0.101, 20.869], [-2.648, -1.711, 20.878]]}, "structure_relaxed_in_r2scan": {"lattice_angstrom": [[-1.573, 8.172, 0.0], [-6.291, -5.448, 0.0], [-3.759, 1.11, 38.528]], "species": ["Au", "Au", "Au", "Au", "Au", "Au", "Au", "Au", "Au", "Au", "Au", "Au", "Au", "Au", "Au", "Au", "N", "N", "N", "N", "N", "N", "N", "Ga", "Ga", "Ga", "Ga", "Ga", "Ga", "Ga", "N", "N", "N", "N", "N", "N", "N", "Al", "Al", "Al", "Al", "Al", "Al", "Al", "N", "N", "N", "N", "N", "N", "N", "Ga", "Ga", "Ga", "Ga", "Ga", "Ga", "Ga", "N", "N", "N", "N", "N", "N", "N", "Al", "Al", "Al", "Al", "Al", "Al", "Al", "N", "N", "N", "N", "N", "N", "N", "Ga", "Ga", "Ga", "Ga", "Ga", "Ga", "Ga", "N", "N", "N", "N", "N", "N", "N", "Al", "Al", "Al", "Al", "Al", "Al", "Al", "N", "N", "N", "N", "N", "N", "N", "Ga", "Ga", "Ga", "Ga", "Ga", "Ga", "Ga", "N", "N", "N", "N", "N", "N", "N", "Al", "Al", "Al", "Al", "Al", "Al", "Al", "N", "N", "N", "N", "N", "N", "N", "Ga", "Ga", "Ga", "Ga", "Ga", "Ga", "Ga", "Au", "Au", "Au", "Au", "Au", "Au", "Au", "Au", "Au", "Au", "Au", "Au", "Au", "Au", "Au", "Au", "Au", "Au", "Au", "Au", "Au", "Au", "Au", "Au", "Au", "Au", "Au", "Au", "Au", "Au", "Au", "Au", "Au", "Au", "Au", "Au"], "cartesian_positions_angstrom": [[-2.602, -0.939, -15.131], [-5.194, 0.001, -15.1], [-4.728, -2.74, -15.242], [-3.682, 4.482, -15.195], [-1.058, 3.654, -15.208], [-5.837, 2.695, -15.098], [-0.567, 0.912, -15.11], [-3.15, 1.824, -14.618], [-1.589, 6.324, -14.638], [-1.423, 2.909, -12.61], [-3.106, -0.162, -12.59], [-4.876, 2.714, -12.568], [-6.152, 0.034, -12.564], [-0.03, 0.116, -12.579], [-3.298, 5.262, -12.6], [-4.725, -2.72, -12.578], [-1.564, 2.728, -10.481], [-3.146, -0.008, -10.464], [-4.722, 2.727, -10.447], [-6.289, 0.001, -10.443], [-3.151, 5.442, -10.473], [-0.0, 0.002, -10.453], [-4.719, -2.723, -10.44], [-3.139, 1.815, -9.898], [-1.577, 4.541, -9.868], [-1.571, -0.913, -9.873], [-6.295, 1.817, -9.851], [-4.716, -0.908, -9.848], [-4.72, 4.541, -9.848], [-6.294, -3.63, -9.854], [-3.142, 1.815, -7.901], [-1.574, 4.54, -7.885], [-1.571, -0.912, -7.887], [-6.292, 1.816, -7.875], [-4.718, 4.54, -7.873], [-6.292, -3.632, -7.876], [-4.717, -0.908, -7.873], [-3.142, 0.001, -7.327], [-1.575, 2.724, -7.325], [-4.715, 2.721, -7.325], [-3.144, 5.448, -7.319], [-0.002, -0.001, -7.32], [-6.292, -0.001, -7.319], [-4.719, -2.725, -7.316], [-4.718, -2.725, -5.416], [-6.292, -0.001, -5.418], [-3.144, 0.001, -5.423], [-4.717, 2.722, -5.421], [-0.001, 0.0, -5.418], [-1.574, 2.724, -5.421], [-3.145, 5.448, -5.417], [-6.292, -3.632, -4.768], [-1.573, 4.539, -4.767], [-4.717, -0.907, -4.769], [-6.291, 1.816, -4.769], [-1.573, -0.908, -4.768], [-3.145, 1.815, -4.768], [-4.718, 4.538, -4.768], [-6.291, -3.632, -2.798], [-1.573, 4.54, -2.798], [-4.718, -0.908, -2.798], [-6.291, 1.816, -2.798], [-1.573, -0.908, -2.798], [-3.145, 1.816, -2.798], [-4.718, 4.54, -2.798], [-4.718, -2.724, -2.226], [-6.291, 0.0, -2.226], [-3.145, 0.0, -2.226], [-4.718, 2.724, -2.226], [0.0, 0.0, -2.226], [-1.573, 2.724, -2.226], [-3.145, 5.448, -2.226], [-4.718, -2.724, -0.334], [-6.291, 0.0, -0.334], [-3.145, 0.0, -0.334], [-4.718, 2.724, -0.334], [0.0, 0.0, -0.334], [-1.573, 2.724, -0.334], [-3.145, 5.448, -0.334], [-6.291, -3.632, 0.334], [-1.573, 4.54, 0.334], [-4.718, -0.908, 0.334], [-6.291, 1.816, 0.334], [-1.573, -0.908, 0.334], [-3.145, 1.816, 0.334], [-4.718, 4.54, 0.334], [-6.291, -3.632, 2.3], [-1.573, 4.54, 2.3], [-4.718, -0.908, 2.3], [-6.291, 1.816, 2.3], [-1.573, -0.908, 2.3], [-3.145, 1.816, 2.3], [-4.718, 4.54, 2.3], [-4.718, -2.724, 2.872], [-6.291, 0.0, 2.872], [-3.145, 0.0, 2.872], [-4.718, 2.724, 2.872], [0.0, 0.0, 2.872], [-1.573, 2.724, 2.872], [-3.145, 5.448, 2.872], [-4.72, -2.722, 4.774], [-6.292, 0.002, 4.776], [-3.146, 0.002, 4.775], [-4.719, 2.725, 4.775], [-0.0, 0.002, 4.775], [-1.573, 2.726, 4.774], [-3.146, 5.45, 4.774], [-6.292, -3.63, 5.423], [-1.574, 4.541, 5.422], [-4.719, -0.907, 5.422], [-6.292, 1.819, 5.424], [-1.573, -0.906, 5.423], [-3.145, 1.818, 5.423], [-4.719, 4.542, 5.42], [-1.573, -0.903, 7.397], [-4.72, 4.544, 7.39], [-6.293, -3.628, 7.396], [-1.576, 4.542, 7.397], [-4.72, -0.905, 7.397], [-3.144, 1.821, 7.398], [-6.293, 1.822, 7.401], [-6.295, 0.003, 7.949], [-4.716, 2.732, 7.952], [-3.147, 0.004, 7.951], [-3.15, 5.451, 7.952], [-4.719, -2.725, 7.954], [-0.004, 0.008, 7.959], [-1.571, 2.727, 7.961], [-6.297, 0.004, 9.855], [-3.154, 5.453, 9.853], [-4.713, 2.735, 9.857], [-3.148, 0.005, 9.858], [-4.718, -2.723, 9.856], [-0.002, 0.01, 9.872], [-1.572, 2.729, 9.874], [-6.284, 1.82, 10.512], [-4.721, -0.909, 10.516], [-3.15, 1.822, 10.538], [-1.583, 4.551, 10.54], [-4.72, 4.548, 10.575], [-1.579, -0.909, 10.543], [-6.284, -3.622, 10.588], [-2.682, -1.723, 12.884], [-4.777, -3.588, 12.919], [-3.738, 3.73, 12.937], [-1.621, 5.497, 12.963], [-0.631, 0.068, 12.968], [-1.061, 2.797, 12.978], [-3.222, 1.05, 13.022], [-5.254, -0.834, 13.028], [-5.872, 1.882, 13.04], [-4.777, 4.981, 15.598], [-2.666, 6.783, 15.65], [-2.149, 4.059, 15.582], [-3.713, -0.47, 15.673], [-6.869, 3.154, 15.67], [-6.34, 0.434, 15.686], [-4.246, 2.252, 15.668], [-5.809, -2.284, 15.667], [-1.624, 1.342, 15.693], [-5.286, 3.44, 18.221], [-7.38, 1.629, 18.304], [-4.759, 0.716, 18.328], [-3.188, 5.257, 18.174], [-6.857, -1.096, 18.221], [-4.229, -2.0, 18.27], [-2.665, 2.531, 18.215], [-6.329, -3.827, 18.24], [-2.137, -0.196, 18.315], [-5.792, 1.935, 20.927], [-1.595, 5.562, 20.792], [-5.252, -0.795, 20.906], [-3.69, 3.741, 20.739], [-1.066, 2.829, 20.752], [-4.739, -3.523, 20.773], [-3.161, 1.014, 20.867], [-0.528, 0.11, 20.949], [-2.646, -1.698, 20.93]]}}, {"contact_face": "(111)", "contact_strains_percent": [-4.9, -4.9], "area_angstrom2": 60.0, "formula": "Al28Au52Ga35N63", "electron_barrier_eV": 1.58, "hole_barrier_eV": 2.6, "interface_energy_J_per_m2": 1.28, "rough_electron_barrier_at_the_opposite_face_eV": 3.64, "k_mesh": [4, 4, 1], "largest_force_eV_per_angstrom": 0.099, "relaxation_settled": true, "thickest_mixed_layer_angstrom": 0.0, "contact_atoms": 52, "contact_atoms_over_3.6_angstrom_from_the_semiconductors": 36, "structure_from_the_learned_potential": {"lattice_angstrom": [[-1.573, 8.172, 0.0], [-6.291, -5.448, 0.0], [2.233, -0.029, 38.589]], "species": ["Au", "Au", "Au", "Au", "Au", "Au", "Au", "Au", "Au", "Au", "Au", "Au", "Au", "Au", "Au", "Au", "N", "N", "N", "N", "N", "N", "N", "Ga", "Ga", "Ga", "Ga", "Ga", "Ga", "Ga", "N", "N", "N", "N", "N", "N", "N", "Al", "Al", "Al", "Al", "Al", "Al", "Al", "N", "N", "N", "N", "N", "N", "N", "Ga", "Ga", "Ga", "Ga", "Ga", "Ga", "Ga", "N", "N", "N", "N", "N", "N", "N", "Al", "Al", "Al", "Al", "Al", "Al", "Al", "N", "N", "N", "N", "N", "N", "N", "Ga", "Ga", "Ga", "Ga", "Ga", "Ga", "Ga", "N", "N", "N", "N", "N", "N", "N", "Al", "Al", "Al", "Al", "Al", "Al", "Al", "N", "N", "N", "N", "N", "N", "N", "Ga", "Ga", "Ga", "Ga", "Ga", "Ga", "Ga", "N", "N", "N", "N", "N", "N", "N", "Al", "Al", "Al", "Al", "Al", "Al", "Al", "N", "N", "N", "N", "N", "N", "N", "Ga", "Ga", "Ga", "Ga", "Ga", "Ga", "Ga", "Au", "Au", "Au", "Au", "Au", "Au", "Au", "Au", "Au", "Au", "Au", "Au", "Au", "Au", "Au", "Au", "Au", "Au", "Au", "Au", "Au", "Au", "Au", "Au", "Au", "Au", "Au", "Au", "Au", "Au", "Au", "Au", "Au", "Au", "Au", "Au"], "cartesian_positions_angstrom": [[-0.004, 0.003, -15.206], [-2.628, 0.932, -15.19], [-5.751, 4.532, -15.191], [-6.796, -2.706, -15.179], [-1.072, 5.438, -15.188], [-2.127, -1.801, -15.172], [-5.245, 1.789, -15.179], [-3.15, 3.633, -14.716], [-4.724, -0.907, -14.656], [-2.997, 0.188, -12.606], [-4.633, -2.95, -12.606], [-6.532, 0.036, -12.606], [-1.362, 2.714, -12.602], [-3.247, 5.635, -12.599], [-4.832, 2.546, -12.602], [-0.004, -0.002, -12.549], [-3.136, 0.005, -10.476], [-4.716, -2.739, -10.477], [-6.302, 0.002, -10.477], [-1.564, 2.723, -10.469], [-3.152, 5.452, -10.468], [-4.721, 2.713, -10.469], [0.0, -0.003, -10.429], [-4.718, -0.91, -9.917], [-3.141, 1.82, -9.872], [-1.58, 4.538, -9.872], [-4.715, 4.531, -9.872], [-6.288, -3.629, -9.847], [-1.578, -0.911, -9.847], [-6.287, 1.808, -9.847], [-4.718, -0.909, -7.912], [-3.144, 1.816, -7.887], [-4.718, 4.536, -7.886], [-1.575, 4.539, -7.886], [-6.29, -3.632, -7.873], [-1.575, -0.91, -7.873], [-6.29, 1.814, -7.873], [-4.715, -2.72, -7.331], [-3.151, -0.001, -7.331], [-6.288, -0.006, -7.331], [-4.716, 2.723, -7.323], [-3.147, 5.444, -7.323], [-1.574, 2.725, -7.323], [-0.0, -0.001, -7.318], [-4.717, -2.723, -5.424], [-6.291, -0.003, -5.424], [-3.149, 0.001, -5.424], [-4.72, 2.724, -5.42], [-0.001, -0.0, -5.417], [-1.574, 2.723, -5.42], [-3.146, 5.448, -5.42], [-6.29, -3.631, -4.766], [-1.573, 4.54, -4.765], [-4.719, -0.908, -4.765], [-6.291, 1.814, -4.766], [-1.576, -0.907, -4.766], [-3.147, 1.816, -4.765], [-4.719, 4.54, -4.765], [-6.291, -3.632, -2.798], [-1.573, 4.54, -2.798], [-4.718, -0.908, -2.798], [-6.291, 1.816, -2.798], [-1.573, -0.908, -2.798], [-3.145, 1.816, -2.798], [-4.718, 4.54, -2.798], [-4.718, -2.724, -2.226], [-6.291, 0.0, -2.226], [-3.145, 0.0, -2.226], [-4.718, 2.724, -2.226], [0.0, 0.0, -2.226], [-1.573, 2.724, -2.226], [-3.145, 5.448, -2.226], [-4.718, -2.724, -0.334], [-6.291, 0.0, -0.334], [-3.145, 0.0, -0.334], [-4.718, 2.724, -0.334], [0.0, 0.0, -0.334], [-1.573, 2.724, -0.334], [-3.145, 5.448, -0.334], [-6.291, -3.632, 0.334], [-1.573, 4.54, 0.334], [-4.718, -0.908, 0.334], [-6.291, 1.816, 0.334], [-1.573, -0.908, 0.334], [-3.145, 1.816, 0.334], [-4.718, 4.54, 0.334], [-6.291, -3.632, 2.3], [-1.573, 4.54, 2.3], [-4.718, -0.908, 2.3], [-6.291, 1.816, 2.3], [-1.573, -0.908, 2.3], [-3.145, 1.816, 2.3], [-4.718, 4.54, 2.3], [-4.718, -2.724, 2.872], [-6.291, 0.0, 2.872], [-3.145, 0.0, 2.872], [-4.718, 2.724, 2.872], [0.0, 0.0, 2.872], [-1.573, 2.724, 2.872], [-3.145, 5.448, 2.872], [-4.72, -2.723, 4.773], [-6.292, 0.0, 4.775], [-3.146, 0.0, 4.774], [-4.719, 2.725, 4.774], [-0.001, 0.001, 4.774], [-1.575, 2.725, 4.774], [-3.147, 5.448, 4.774], [-6.292, -3.63, 5.423], [-1.574, 4.541, 5.424], [-4.718, -0.908, 5.424], [-6.291, 1.817, 5.423], [-1.574, -0.907, 5.424], [-3.146, 1.816, 5.424], [-4.72, 4.541, 5.423], [-6.29, -3.63, 7.4], [-4.718, 4.539, 7.399], [-4.716, -0.908, 7.402], [-3.145, 1.817, 7.402], [-6.29, 1.817, 7.402], [-1.574, -0.906, 7.402], [-1.575, 4.538, 7.403], [-6.29, -0.002, 7.946], [-3.149, 5.449, 7.948], [-6.291, -5.445, 7.949], [-4.718, -2.724, 7.953], [-4.716, 2.725, 7.952], [-1.573, 2.72, 7.955], [-3.147, 0.003, 7.954], [-6.289, -0.006, 9.856], [-3.154, 5.45, 9.859], [-4.721, -2.725, 9.861], [-6.289, -5.442, 9.859], [-4.717, 2.726, 9.865], [-1.577, 2.722, 9.869], [-3.147, 0.003, 9.87], [-1.579, 4.546, 10.503], [-6.291, 1.812, 10.505], [-1.568, -0.905, 10.516], [-4.722, -0.913, 10.538], [-4.724, 4.542, 10.543], [-6.29, -3.63, 10.547], [-3.149, 1.819, 10.561], [-5.103, -4.251, 12.941], [-4.01, 3.021, 12.946], [-1.404, 2.067, 12.968], [-3.0, -2.459, 12.973], [-5.598, -1.514, 12.988], [-3.546, 0.303, 12.967], [-6.152, 1.236, 13.022], [-0.94, -0.655, 13.024], [-1.91, 4.805, 13.036], [-2.99, 1.794, 15.614], [-2.478, -0.934, 15.638], [-5.611, 2.71, 15.611], [-0.89, 3.604, 15.643], [-3.513, 4.518, 15.641], [-0.373, 0.879, 15.64], [-5.093, -0.018, 15.641], [-1.422, 6.332, 15.649], [-4.567, -2.746, 15.66], [-5.094, 4.214, 18.231], [-3.0, 6.031, 18.274], [-7.192, 2.396, 18.233], [-4.568, 1.49, 18.224], [-2.471, 3.304, 18.252], [-6.669, -0.328, 18.262], [-4.044, -1.232, 18.271], [-1.95, 0.578, 18.263], [-6.145, -3.05, 18.256], [-4.049, 3.004, 20.805], [-1.955, 4.81, 20.876], [-6.148, 1.183, 20.811], [-3.519, 0.278, 20.884], [-1.425, 2.098, 20.87], [-5.633, -1.535, 20.87], [-3.008, -2.437, 20.886], [-0.912, -0.638, 20.885], [-5.104, -4.26, 20.807]]}, "structure_relaxed_in_r2scan": {"lattice_angstrom": [[-1.573, 8.172, 0.0], [-6.291, -5.448, 0.0], [2.602, 1.012, 38.526]], "species": ["Au", "Au", "Au", "Au", "Au", "Au", "Au", "Au", "Au", "Au", "Au", "Au", "Au", "Au", "Au", "Au", "N", "N", "N", "N", "N", "N", "N", "Ga", "Ga", "Ga", "Ga", "Ga", "Ga", "Ga", "N", "N", "N", "N", "N", "N", "N", "Al", "Al", "Al", "Al", "Al", "Al", "Al", "N", "N", "N", "N", "N", "N", "N", "Ga", "Ga", "Ga", "Ga", "Ga", "Ga", "Ga", "N", "N", "N", "N", "N", "N", "N", "Al", "Al", "Al", "Al", "Al", "Al", "Al", "N", "N", "N", "N", "N", "N", "N", "Ga", "Ga", "Ga", "Ga", "Ga", "Ga", "Ga", "N", "N", "N", "N", "N", "N", "N", "Al", "Al", "Al", "Al", "Al", "Al", "Al", "N", "N", "N", "N", "N", "N", "N", "Ga", "Ga", "Ga", "Ga", "Ga", "Ga", "Ga", "N", "N", "N", "N", "N", "N", "N", "Al", "Al", "Al", "Al", "Al", "Al", "Al", "N", "N", "N", "N", "N", "N", "N", "Ga", "Ga", "Ga", "Ga", "Ga", "Ga", "Ga", "Au", "Au", "Au", "Au", "Au", "Au", "Au", "Au", "Au", "Au", "Au", "Au", "Au", "Au", "Au", "Au", "Au", "Au", "Au", "Au", "Au", "Au", "Au", "Au", "Au", "Au", "Au", "Au", "Au", "Au", "Au", "Au", "Au", "Au", "Au", "Au"], "cartesian_positions_angstrom": [[0.045, 0.083, -15.244], [-2.582, 1.02, -15.165], [-5.696, 4.607, -15.107], [-6.727, -2.635, -15.06], [-1.065, 5.519, -15.093], [-2.081, -1.707, -15.09], [-5.207, 1.857, -15.206], [-3.116, 3.694, -14.686], [-4.684, -0.813, -14.678], [-2.983, 0.143, -12.602], [-4.735, -2.791, -12.59], [-6.402, -0.011, -12.565], [-1.503, 2.764, -12.56], [-3.18, 5.562, -12.571], [-4.825, 2.58, -12.605], [0.022, 0.007, -12.58], [-3.136, 0.004, -10.47], [-4.722, -2.725, -10.461], [-6.293, 0.005, -10.441], [-1.574, 2.726, -10.437], [-3.145, 5.453, -10.446], [-4.721, 2.723, -10.472], [0.001, 0.002, -10.441], [-4.711, -0.906, -9.888], [-3.151, 1.818, -9.866], [-1.575, 4.543, -9.853], [-4.719, 4.539, -9.877], [-6.29, -3.631, -9.854], [-1.572, -0.904, -9.854], [-6.29, 1.82, -9.853], [-4.715, -0.907, -7.892], [-3.148, 1.818, -7.88], [-4.717, 4.538, -7.886], [-1.574, 4.542, -7.872], [-6.29, -3.631, -7.873], [-1.573, -0.906, -7.873], [-6.29, 1.818, -7.873], [-4.715, -2.722, -7.327], [-3.147, 0.002, -7.323], [-6.288, -0.001, -7.324], [-4.718, 2.726, -7.32], [-3.147, 5.448, -7.321], [-1.574, 2.725, -7.32], [0.001, 0.001, -7.317], [-4.717, -2.722, -5.42], [-6.29, -0.001, -5.418], [-3.146, 0.001, -5.418], [-4.718, 2.725, -5.415], [0.0, 0.0, -5.414], [-1.573, 2.724, -5.416], [-3.147, 5.449, -5.416], [-6.29, -3.631, -4.77], [-1.573, 4.541, -4.77], [-4.718, -0.908, -4.769], [-6.29, 1.816, -4.77], [-1.574, -0.907, -4.769], [-3.146, 1.816, -4.769], [-4.719, 4.541, -4.769], [-6.291, -3.632, -2.798], [-1.573, 4.54, -2.798], [-4.718, -0.908, -2.798], [-6.291, 1.816, -2.798], [-1.573, -0.908, -2.798], [-3.145, 1.816, -2.798], [-4.718, 4.54, -2.798], [-4.718, -2.724, -2.226], [-6.291, 0.0, -2.226], [-3.145, 0.0, -2.226], [-4.718, 2.724, -2.226], [0.0, 0.0, -2.226], [-1.573, 2.724, -2.226], [-3.145, 5.448, -2.226], [-4.718, -2.724, -0.334], [-6.291, 0.0, -0.334], [-3.145, 0.0, -0.334], [-4.718, 2.724, -0.334], [0.0, 0.0, -0.334], [-1.573, 2.724, -0.334], [-3.145, 5.448, -0.334], [-6.291, -3.632, 0.334], [-1.573, 4.54, 0.334], [-4.718, -0.908, 0.334], [-6.291, 1.816, 0.334], [-1.573, -0.908, 0.334], [-3.145, 1.816, 0.334], [-4.718, 4.54, 0.334], [-6.291, -3.632, 2.3], [-1.573, 4.54, 2.3], [-4.718, -0.908, 2.3], [-6.291, 1.816, 2.3], [-1.573, -0.908, 2.3], [-3.145, 1.816, 2.3], [-4.718, 4.54, 2.3], [-4.718, -2.724, 2.872], [-6.291, 0.0, 2.872], [-3.145, 0.0, 2.872], [-4.718, 2.724, 2.872], [0.0, 0.0, 2.872], [-1.573, 2.724, 2.872], [-3.145, 5.448, 2.872], [-4.718, -2.724, 4.774], [-6.291, -0.001, 4.775], [-3.145, -0.0, 4.774], [-4.718, 2.723, 4.773], [-0.0, -0.001, 4.774], [-1.574, 2.724, 4.774], [-3.146, 5.449, 4.775], [-6.291, -3.632, 5.422], [-1.574, 4.539, 5.424], [-4.717, -0.908, 5.424], [-6.29, 1.816, 5.423], [-1.574, -0.907, 5.425], [-3.146, 1.815, 5.424], [-4.719, 4.539, 5.422], [-6.292, -3.632, 7.39], [-4.72, 4.539, 7.392], [-4.717, -0.909, 7.397], [-3.146, 1.814, 7.394], [-6.29, 1.817, 7.394], [-1.574, -0.906, 7.399], [-1.576, 4.538, 7.396], [-6.292, -0.001, 7.95], [-3.151, 5.448, 7.954], [-6.29, -5.445, 7.955], [-4.721, -2.727, 7.957], [-4.715, 2.725, 7.958], [-1.573, 2.719, 7.958], [-3.148, 0.003, 7.963], [-6.292, -0.002, 9.852], [-3.155, 5.447, 9.858], [-4.723, -2.73, 9.856], [-6.286, -5.445, 9.857], [-4.716, 2.724, 9.862], [-1.574, 2.72, 9.86], [-3.147, 0.002, 9.874], [-1.576, 4.538, 10.517], [-6.29, 1.816, 10.528], [-1.566, -0.912, 10.531], [-4.725, -0.918, 10.542], [-4.727, 4.54, 10.563], [-6.29, -3.634, 10.578], [-3.144, 1.822, 10.589], [-5.137, -4.231, 12.931], [-4.039, 3.034, 12.932], [-1.433, 2.082, 12.933], [-3.018, -2.444, 12.941], [-5.617, -1.496, 12.95], [-3.57, 0.316, 12.977], [-6.184, 1.255, 13.026], [-0.971, -0.642, 13.031], [-1.923, 4.816, 13.035], [-2.99, 1.757, 15.634], [-2.48, -0.968, 15.7], [-5.616, 2.675, 15.61], [-0.892, 3.575, 15.635], [-3.521, 4.486, 15.636], [-0.378, 0.842, 15.648], [-5.101, -0.053, 15.691], [-1.424, 6.294, 15.698], [-4.569, -2.781, 15.649], [-5.086, 4.203, 18.199], [-2.988, 6.018, 18.313], [-7.185, 2.38, 18.233], [-4.562, 1.476, 18.206], [-2.46, 3.296, 18.201], [-6.658, -0.343, 18.338], [-4.042, -1.244, 18.313], [-1.945, 0.563, 18.272], [-6.138, -3.06, 18.222], [-4.076, 2.924, 20.734], [-1.975, 4.753, 20.911], [-6.167, 1.113, 20.866], [-3.545, 0.203, 20.946], [-1.458, 2.021, 20.783], [-5.658, -1.606, 20.964], [-3.031, -2.51, 20.827], [-0.935, -0.694, 20.928], [-5.13, -4.336, 20.755]]}}, {"contact_face": "(311)", "contact_strains_percent": [-2.4, -6.6], "area_angstrom2": 51.4, "formula": "Al24Au40Ga26N48", "electron_barrier_eV": 1.51, "hole_barrier_eV": 2.68, "interface_energy_J_per_m2": 1.22, "rough_electron_barrier_at_the_opposite_face_eV": 2.49, "k_mesh": [6, 4, 1], "largest_force_eV_per_angstrom": 0.084, "relaxation_settled": true, "thickest_mixed_layer_angstrom": 0.0, "contact_atoms": 40, "contact_atoms_over_3.6_angstrom_from_the_semiconductors": 26, "structure_from_the_learned_potential": {"lattice_angstrom": [[0.0, 5.448, 0.0], [-9.436, 0.0, 0.0], [-3.384, -1.248, 35.473]], "species": ["Au", "Au", "Au", "Au", "Au", "Au", "Au", "Au", "Au", "Au", "Au", "Au", "Ga", "Ga", "N", "N", "N", "N", "N", "N", "Al", "Al", "Al", "Al", "Al", "Al", "N", "N", "N", "N", "N", "N", "Ga", "Ga", "Ga", "Ga", "Ga", "Ga", "N", "N", "N", "N", "N", "N", "Al", "Al", "Al", "Al", "Al", "Al", "N", "N", "N", "N", "N", "N", "Ga", "Ga", "Ga", "Ga", "Ga", "Ga", "N", "N", "N", "N", "N", "N", "Al", "Al", "Al", "Al", "Al", "Al", "N", "N", "N", "N", "N", "N", "Ga", "Ga", "Ga", "Ga", "Ga", "Ga", "N", "N", "N", "N", "N", "N", "Al", "Al", "Al", "Al", "Al", "Al", "N", "N", "N", "N", "N", "N", "Ga", "Ga", "Ga", "Ga", "Ga", "Ga", "Au", "Au", "Au", "Au", "Au", "Au", "Au", "Au", "Au", "Au", "Au", "Au", "Au", "Au", "Au", "Au", "Au", "Au", "Au", "Au", "Au", "Au", "Au", "Au", "Au", "Au", "Au", "Au"], "cartesian_positions_angstrom": [[-1.021, 1.801, -12.935], [-0.994, 4.524, -12.935], [-5.59, 1.808, -12.815], [-5.617, 4.533, -12.797], [-8.081, 0.439, -11.934], [-8.07, 3.179, -11.932], [-3.307, 0.452, -11.743], [-3.315, 3.166, -11.752], [-1.498, 4.524, -10.042], [-6.384, 1.808, -10.039], [-5.05, 4.538, -10.03], [-0.162, 1.814, -10.017], [-7.631, 4.541, -9.802], [-2.723, 1.811, -9.729], [-3.119, 1.815, -7.885], [-7.862, 4.539, -7.91], [-4.735, 4.538, -7.85], [-6.291, 1.811, -7.844], [-1.566, 4.534, -7.834], [-0.016, 1.817, -7.821], [-4.726, 2.724, -7.351], [-3.149, 5.425, -7.335], [-6.279, 0.009, -7.307], [-7.863, 2.709, -7.33], [-0.009, 5.449, -7.331], [-1.552, 2.741, -7.271], [-6.298, 5.447, -5.42], [-7.865, 2.731, -5.432], [-3.15, 5.45, -5.435], [-4.713, 2.72, -5.444], [0.006, -0.003, -5.429], [-1.578, 2.725, -5.396], [-7.866, 4.54, -4.753], [-9.432, 1.814, -4.759], [-4.719, 4.535, -4.766], [-6.289, 1.82, -4.766], [-1.574, 4.548, -4.758], [-3.153, 1.813, -4.755], [-7.864, 4.54, -2.798], [-9.436, 1.816, -2.798], [-4.718, 4.54, -2.798], [-6.291, 1.816, -2.798], [-1.573, 4.54, -2.798], [-3.145, 1.816, -2.798], [-6.291, 5.448, -2.226], [-7.864, 2.724, -2.226], [-3.145, 5.448, -2.226], [-4.718, 2.724, -2.226], [0.0, 0.0, -2.226], [-1.573, 2.724, -2.226], [-6.291, 5.448, -0.334], [-7.864, 2.724, -0.334], [-3.145, 5.448, -0.334], [-4.718, 2.724, -0.334], [0.0, 0.0, -0.334], [-1.573, 2.724, -0.334], [-7.864, 4.54, 0.334], [-9.436, 1.816, 0.334], [-4.718, 4.54, 0.334], [-6.291, 1.816, 0.334], [-1.573, 4.54, 0.334], [-3.145, 1.816, 0.334], [-7.864, 4.54, 2.3], [-9.436, 1.816, 2.3], [-4.718, 4.54, 2.3], [-6.291, 1.816, 2.3], [-1.573, 4.54, 2.3], [-3.145, 1.816, 2.3], [-6.291, 5.448, 2.872], [-7.864, 2.724, 2.872], [-3.145, 5.448, 2.872], [-4.718, 2.724, 2.872], [0.0, 0.0, 2.872], [-1.573, 2.724, 2.872], [-6.292, 5.449, 4.775], [-7.865, 2.725, 4.768], [-3.146, 5.449, 4.768], [-4.718, 2.725, 4.774], [-0.002, 0.001, 4.777], [-1.574, 2.724, 4.775], [-7.864, 4.537, 5.424], [-9.434, 1.82, 5.424], [-4.715, 4.543, 5.422], [-6.294, 1.821, 5.421], [-1.578, 4.542, 5.424], [-3.146, 1.813, 5.427], [-6.295, 1.824, 7.396], [-4.712, 4.546, 7.397], [-9.429, 1.822, 7.401], [-1.582, 4.542, 7.402], [-3.144, 1.807, 7.407], [-7.862, 4.533, 7.405], [-6.287, 0.008, 7.932], [-0.003, 0.002, 7.932], [-4.718, 2.73, 7.939], [-1.572, 2.723, 7.945], [-7.86, 2.721, 7.976], [-3.148, -0.004, 7.98], [-6.291, 0.018, 9.826], [-0.006, 0.004, 9.826], [-4.713, 2.736, 9.831], [-1.572, 2.721, 9.846], [-7.859, 2.721, 9.928], [-3.154, 5.437, 9.93], [-7.863, 4.568, 10.462], [-3.151, 1.831, 10.509], [-1.553, 4.53, 10.528], [-4.757, 4.537, 10.547], [-0.016, 1.803, 10.534], [-6.256, 1.82, 10.556], [-7.861, 5.379, 12.911], [-5.349, 0.944, 12.879], [-5.65, 3.658, 12.888], [-1.01, 4.316, 12.994], [-3.122, 2.491, 12.985], [-0.578, 1.567, 13.004], [-3.428, 4.943, 14.381], [-8.063, 3.023, 14.384], [-5.797, 1.963, 15.568], [-1.251, 3.19, 15.605], [-1.135, 0.485, 15.622], [-5.99, 4.707, 15.598], [-8.437, 1.812, 16.923], [-8.444, 4.548, 16.95], [-3.712, 3.35, 16.932], [-3.737, 0.636, 16.961], [-6.271, 3.238, 18.283], [-6.278, 0.516, 18.285], [-1.56, 4.656, 18.316], [-1.544, 1.932, 18.305], [-4.114, 4.638, 19.696], [-4.1, 1.913, 19.651], [-8.825, 0.539, 19.667], [-8.819, 3.261, 19.707], [-1.904, 0.566, 20.99], [-1.906, 3.288, 20.951], [-6.617, 1.877, 20.939], [-6.637, 4.604, 20.954]]}, "structure_relaxed_in_r2scan": {"lattice_angstrom": [[0.0, 5.448, 0.0], [-9.436, 0.0, 0.0], [-3.4, -1.219, 35.351]], "species": ["Au", "Au", "Au", "Au", "Au", "Au", "Au", "Au", "Au", "Au", "Au", "Au", "Ga", "Ga", "N", "N", "N", "N", "N", "N", "Al", "Al", "Al", "Al", "Al", "Al", "N", "N", "N", "N", "N", "N", "Ga", "Ga", "Ga", "Ga", "Ga", "Ga", "N", "N", "N", "N", "N", "N", "Al", "Al", "Al", "Al", "Al", "Al", "N", "N", "N", "N", "N", "N", "Ga", "Ga", "Ga", "Ga", "Ga", "Ga", "N", "N", "N", "N", "N", "N", "Al", "Al", "Al", "Al", "Al", "Al", "N", "N", "N", "N", "N", "N", "Ga", "Ga", "Ga", "Ga", "Ga", "Ga", "N", "N", "N", "N", "N", "N", "Al", "Al", "Al", "Al", "Al", "Al", "N", "N", "N", "N", "N", "N", "Ga", "Ga", "Ga", "Ga", "Ga", "Ga", "Au", "Au", "Au", "Au", "Au", "Au", "Au", "Au", "Au", "Au", "Au", "Au", "Au", "Au", "Au", "Au", "Au", "Au", "Au", "Au", "Au", "Au", "Au", "Au", "Au", "Au", "Au", "Au"], "cartesian_positions_angstrom": [[-1.014, 1.798, -12.921], [-0.99, 4.523, -12.923], [-5.59, 1.827, -12.8], [-5.629, 4.552, -12.769], [-8.071, 0.441, -11.904], [-8.074, 3.177, -11.917], [-3.304, 0.472, -11.746], [-3.31, 3.186, -11.767], [-1.522, 4.526, -10.032], [-6.384, 1.826, -10.032], [-5.038, 4.551, -10.019], [-0.182, 1.809, -10.016], [-7.652, 4.519, -9.788], [-2.776, 1.835, -9.728], [-3.124, 1.817, -7.876], [-7.86, 4.538, -7.896], [-4.733, 4.539, -7.844], [-6.29, 1.813, -7.846], [-1.565, 4.536, -7.837], [-0.013, 1.816, -7.824], [-4.731, 2.729, -7.346], [-3.149, 5.423, -7.333], [-6.275, 0.012, -7.308], [-7.863, 2.704, -7.328], [-0.011, 5.453, -7.332], [-1.547, 2.742, -7.277], [-6.296, 5.447, -5.414], [-7.863, 2.728, -5.426], [-3.147, 5.449, -5.429], [-4.714, 2.719, -5.435], [0.005, -0.003, -5.425], [-1.575, 2.725, -5.395], [-7.865, 4.539, -4.758], [-9.431, 1.813, -4.762], [-4.718, 4.535, -4.768], [-6.289, 1.818, -4.766], [-1.572, 4.546, -4.76], [-3.151, 1.813, -4.759], [-7.864, 4.54, -2.798], [-9.436, 1.816, -2.798], [-4.718, 4.54, -2.798], [-6.291, 1.816, -2.798], [-1.573, 4.54, -2.798], [-3.145, 1.816, -2.798], [-6.291, 5.448, -2.226], [-7.864, 2.724, -2.226], [-3.145, 5.448, -2.226], [-4.718, 2.724, -2.226], [0.0, 0.0, -2.226], [-1.573, 2.724, -2.226], [-6.291, 5.448, -0.334], [-7.864, 2.724, -0.334], [-3.145, 5.448, -0.334], [-4.718, 2.724, -0.334], [0.0, 0.0, -0.334], [-1.573, 2.724, -0.334], [-7.864, 4.54, 0.334], [-9.436, 1.816, 0.334], [-4.718, 4.54, 0.334], [-6.291, 1.816, 0.334], [-1.573, 4.54, 0.334], [-3.145, 1.816, 0.334], [-7.864, 4.54, 2.3], [-9.436, 1.816, 2.3], [-4.718, 4.54, 2.3], [-6.291, 1.816, 2.3], [-1.573, 4.54, 2.3], [-3.145, 1.816, 2.3], [-6.291, 5.448, 2.872], [-7.864, 2.724, 2.872], [-3.145, 5.448, 2.872], [-4.718, 2.724, 2.872], [0.0, 0.0, 2.872], [-1.573, 2.724, 2.872], [-6.292, 5.449, 4.774], [-7.864, 2.725, 4.766], [-3.143, 5.448, 4.766], [-4.716, 2.724, 4.774], [-0.0, 0.0, 4.777], [-1.572, 2.724, 4.776], [-7.863, 4.535, 5.429], [-9.431, 1.819, 5.431], [-4.713, 4.544, 5.425], [-6.294, 1.821, 5.425], [-1.578, 4.541, 5.431], [-3.144, 1.81, 5.43], [-6.295, 1.826, 7.393], [-4.71, 4.549, 7.392], [-9.425, 1.82, 7.405], [-1.582, 4.54, 7.405], [-3.143, 1.805, 7.402], [-7.862, 4.53, 7.402], [-6.287, 0.009, 7.941], [-0.0, -0.002, 7.946], [-4.716, 2.731, 7.946], [-1.571, 2.719, 7.958], [-7.856, 2.722, 7.999], [-3.149, -0.003, 8.001], [-6.293, 0.023, 9.822], [-0.001, -0.006, 9.833], [-4.706, 2.741, 9.825], [-1.569, 2.711, 9.851], [-7.852, 2.722, 9.952], [-3.154, 5.437, 9.946], [-7.853, 4.573, 10.506], [-3.156, 1.833, 10.541], [-1.553, 4.521, 10.55], [-4.766, 4.538, 10.58], [-0.011, 1.793, 10.554], [-6.239, 1.822, 10.59], [-7.855, 5.429, 12.911], [-5.284, 0.922, 12.836], [-5.708, 3.638, 12.846], [-1.022, 4.367, 12.999], [-3.124, 2.549, 12.968], [-0.563, 1.616, 13.01], [-3.47, 4.952, 14.412], [-8.076, 3.033, 14.398], [-5.805, 1.915, 15.522], [-1.279, 3.185, 15.587], [-1.155, 0.483, 15.612], [-6.024, 4.662, 15.59], [-8.447, 1.792, 16.896], [-8.484, 4.526, 16.908], [-3.734, 3.338, 16.872], [-3.752, 0.627, 16.96], [-6.272, 3.222, 18.22], [-6.295, 0.5, 18.207], [-1.568, 4.647, 18.275], [-1.546, 1.924, 18.255], [-4.108, 4.642, 19.614], [-4.086, 1.924, 19.594], [-8.823, 0.521, 19.617], [-8.81, 3.246, 19.632], [-1.903, 0.575, 20.892], [-1.895, 3.298, 20.864], [-6.598, 1.852, 20.82], [-6.618, 4.585, 20.846]]}}], "notes_on_the_results": {"notes": ["the search could add or remove atoms at the chemical potentials given, as if from a reservoir, and the interface energy includes what that gained; had the two crystals been their only source, with pure elements left over or the alloy's proportions shifted, the same cells would give 1.37 J/m², or less if those elements reacted in turn"]}, "run_times": ["structure search with the learned potential PET-MAD, 8 runs (74 to 178 atoms): 339 to 1,022 s each on 16 vCPUs (AMD EPYC, Intel Xeon).", "r²SCAN relaxation in our DFT code, 4 runs (138 to 178 atoms): 151 to 559 s each on 16 vCPUs (AMD EPYC, Intel Xeon).", "r²SCAN single point in our DFT code (138 atoms): 772 s on 16 vCPUs (Intel Xeon).", "r²SCAN single point in our DFT code, 3 runs (138 to 178 atoms): 249 to 314 s each on 16 vCPUs (AMD EPYC)."]}